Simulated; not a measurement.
{"formula": "FeNiAl2", "space_group": "P4/mmm", "property": "optical response and colour of a metal", "method": {"name": "r²SCAN", "program": "dft", "known_error": "In our tests on 21 metals, its reflectance near 633 nm missed the measured one by 4 percentage points in the median, but by 19 to 28 in copper, TiN and AuAl₂, and in an earlier test by 38 in VN."}, "notes": ["The spectrum is that of independent particles, without local fields or spin–orbit coupling. The free electrons' damping isn't calculated, but taken as 0.1 eV. The transitions between bands are smeared by 0.1 eV, and their lifetimes, which would smooth peaks and dips, are left out.", "A reflectance is a flat surface's at normal incidence, and the colour is that of its mirror reflection in daylight. They and ε are means over polarisations. The film is free-standing and has that mean ε, and the sunlight is AM1.5G. The sphere is far smaller than the wavelength, and a value for a range is a mean over photon energy.", "These are the figures of the magnetic order that is given, and can change much with that order. The plasma energy and colour can be far off if the moments are false.", "The lowest plasmon is taken as the first energy at which ε₁ rises through zero with an ε₂ under 2, or under 5 if that zero is sharp. The strongest peak of energy loss can lie far higher. Over 8 eV ε₁ often grazes zero, so the plasmon can be many eV wide, and another zero could have counted. Its energy hasn't been tested against measurement.", "The remaining notes are on the crystal's structure and ground state.", "r²SCAN puts the magnetic metals Cr, Fe and Co too low in energy beside many of their compounds, so one that has been made can seem unstable, most of all where that element is among its competing phases.", "r²SCAN can give a metal moments that are too large, or that the real one lacks, and can choose the wrong order."], "caution": "The crystal's structure or ground state is in some doubt; see the notes after the results.", "values": {"unscreened_plasma_energy_of_free_electrons_eV": 3.58, "least_unscreened_plasma_energy_over_polarisations_eV": 2.63, "polarisation_of_plasmon_and_onset": "across c", "lowest_plasmon_eV": 19.9, "interband_onset_eV": null, "reflectance_percent": {"450 nm": 40, "550 nm": 53, "633 nm": 54, "650 nm": 54}, "permittivity_at_633_nm": {"ε1": -1.1, "ε2": 19}, "interband_ε2": {"0.5 eV": 40, "0.75 eV": 30, "1 eV": 26, "1.25 eV": 24, "1.5 eV": 23, "2 eV": 18, "3 eV": 8.4, "5 eV": 11}, "plasmonic_quality_−ε1/ε2_at_633_nm": 0.06, "colour_CIELAB": {"L*": 77, "a*": -1, "b*": 13, "C*": 13}, "sunlight_absorbed_by_an_opaque_piece_percent": 47, "daylight_through_a_10_nm_film_percent": 31, "width_of_hyperbolic_range_eV": 0.0, "absorption_of_a_small_sphere_in_water_um2_per_um3": {"400 to 700 nm": 21, "700 to 1350 nm": 5.8}, "mean_interband_ε2_from_800_to_2500_nm": 27}, "structure": {"cell": {"a": 2.873, "c": 5.7}, "sites": [["Fe", "1a", 0, 0, 0], ["Ni", "1b", 0, 0, 0.5], ["Al", "2h", 0.5, 0.5, 0.2418]], "relaxed_in": "r²SCAN", "starting_structure": "a calculated one from the Open Quantum Materials Database"}, "ground_state": {"method": "r²SCAN", "program": "dft", "energy_above_hull_meV_per_atom": 51, "magnetic_order": "antiferromagnetic", "kind_of_order_is_decided_in_this_method": false}, "notes_on_the_results": {"notes": ["The free electrons' plasma energy is 3.58 eV (4.0 across c and 2.6 along c). The plasmon is given for light polarised across c, where the crystal conducts best. That polarisation's ε₁ first rises through zero at 1.13 eV, but with an ε₂ of 24 that is too damped to count as a plasmon. The lowest zero that is sharp, or has little loss, is the plasmon at 19.90 eV.", "Up to 8 eV, the mean ε₂ of the transitions between bands has local peaks of 12 at 4.9 eV and 11 at 6.6 eV. For light polarised across c, the ε₂ of the transitions between bands is already over 1 at 0.3 eV, the lowest energy that is looked at, so no onset is given. A clear window, in which it stays under 1 just above the plasmon, is looked for only where the plasmon lies under 5 eV.", "At 633 nm, depending on the polarisation, it reflects 52% across c and 56% along c, a contrast of 4 points.", "Between 0.5 and 5 eV, a small sphere of it in water absorbs with its most prominent peak at 3.40 eV, where its cross-section for each volume is 30 μm² per μm³ and ε is 0.75 + 7.2i for the polarisation that absorbs most. By 5 eV that cross-section has risen further, to 42. The sphere's plasmon needs ε₁ near −3.5 and a small ε₂.", "From 2.56 eV to 3.20 eV, ε₁ is negative for one polarisation and positive for another, and that is the widest of several such stretches. But to count as hyperbolic it has to be larger in size than ε₂ in both, and no such range is 0.05 eV wide. Within that stretch it comes nearest at 3.08 eV, where ε is 2.6 + 7.4i across c and −0.42 + 9.5i along c.", "The remaining notes are on the crystal's structure and ground state.", "Another structure of this formula, one from OQMD in space group P4/mmm too but with its atoms arranged differently, lies 38 meV per atom below the crystal.", "The magnetic order is undecided, since the lowest states are too close to rank with confidence."]}, "run_times": {"this_property": ["r²SCAN single point with independent-particle optics (8 atoms, 2,304 k-points, 1,152-point k-mesh for the optics, 93 bands, k·p interpolation between the k-points, spin-polarised): 58 s on 16 vCPUs (Intel Xeon)."]}}